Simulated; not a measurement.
{"formula": "CaAgAu3", "space_group": "Cmcm", "property": "electric field gradients and quadrupole couplings", "method": {"name": "r²SCAN", "program": "dft", "known_error": "These runs use's own PAW data, which differ from the ground state's."}, "notes": ["The gradients are for atoms at rest. Vzz is the tensor's principal value of largest size. A coupling is the size of eQVzz/h, for the isotope's tabulated quadrupole moment Q (Stone, IAEA, INDC(NDS)-0833, 2021). A site's number counts its element's sites in the structure's order.", "Spin–orbit coupling is left out, which can move the gradients at and beside Au. In our tests it moved some heavy elements' by next to nothing, and Bi's in Bi₂Se₃ by over half."], "caution": "Some of these results are doubtful; see the notes after them.", "structure": {"cell": {"a": 5.611, "b": 13.665, "c": 5.464}, "sites": [["Ca", "4c", 0, 0.3848, 0.25], ["Ag", "4a", 0, 0, 0], ["Au", "4c", 0, 0.819, 0.25], ["Au", "8g", 0.2484, 0.6454, 0.25]], "relaxed_in": "r²SCAN", "starting_structure": "a calculated one from the Alexandria database"}, "values": {"sites": {"Ca": {"Vzz_1e21_V_per_m2": 3.25, "asymmetry": 0.15, "isotope": "43Ca", "quadrupole_coupling_size_MHz": 3.21, "highest_NQR_line_MHz": 0.686}, "Ag": {"Vzz_1e21_V_per_m2": 11.0, "asymmetry": 0.41}, "Au1": {"Vzz_1e21_V_per_m2": 31.6, "asymmetry": 0.58, "Vzz_axis": "along a", "isotope": "197Au", "quadrupole_coupling_size_MHz": 418, "highest_NQR_line_MHz": 220}, "Au2": {"Vzz_1e21_V_per_m2": -25.8, "asymmetry": 0.01, "Vzz_axis": "at 36° to its shortest bond (to Au)", "isotope": "197Au", "quadrupole_coupling_size_MHz": 341, "highest_NQR_line_MHz": 170}}}, "ground_state": {"method": "r²SCAN", "program": "dft", "energy_above_hull_meV_per_atom": 66, "magnetic_order": "none"}, "notes_on_the_results": {"notes": ["By Löwdin's projections in the DFT code, Au1's d orbitals hold 9.75 electrons, and dxy + dx²−y² − (dxz + dyz)/2 − dz² is +0.03, with z along the axis of Vzz; Au2's d orbitals hold 9.74 electrons, and dxy + dx²−y² − (dxz + dyz)/2 − dz² is +0.04, with z along the axis of Vzz. These counts move charge from anions to cations, so they compare only between sites with like neighbours, and to about 0.03 electron. A positive imbalance makes Vzz more positive, but uneven p orbitals, which aren't counted, often outweigh it.", "The gradient at Au1 and Au2 is less sure than the known error says. Those of linear gold(I) were 11 to 38% too small, and those of square-planar gold(III) up to 1.9 mm/s off, most of all where the measured one is near zero.", "At Ca and Ag, a coarser mesh of k-points may change the gradient by up to a quarter, or by 0.04 × 10²¹ V/m² where it is small."]}, "run_times": {"this_property": ["r²SCAN single point with electric field gradients (10 atoms, 1,944 k-points): 31 s on 16 vCPUs (Intel Xeon).", "r²SCAN single point with electric field gradients on a coarser k-mesh as a check (10 atoms, 864 k-points): 87 s on 4 vCPUs (Intel Xeon).", "r²SCAN single point (10 atoms, 480 k-points): 91 s on 4 vCPUs (Intel Xeon).", "Together these used 20 vCPU-minutes."]}}